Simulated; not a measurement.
{"material": "amorphous Zr₃₇La₃₆Hf₂₇ oxide", "nominal_atomic_percent": {"Hf": 9.57, "La": 12.77, "O": 64.54, "Zr": 13.12}, "how_its_cells_were_made": "The learned potential PET-MAD-S 1.6 cooled 6 melts of about 99 atoms (starting temperature 4200 to 4500 K) at 92 to 98 K/ps, with its pressure corrected to DFT's, to 45% of their starting temperature, and then to 300 K in a few ps. VASP, in r²SCAN+rVV10 without spin, then relaxed each glass's atoms and volume at 0 K. Springs kept the hot anions from pairing. So fast a quench leaves more disorder than a real glass has, and the composition may really crystallise or unmix.", "cell": "Number 3 of 6. One cell's values scatter about the glass's.", "atoms_in_the_cell": {"Hf": 10, "La": 12, "O": 64, "Zr": 13}, "structure": {"method": "A learned potential's quench, last relaxed in r²SCAN+rVV10 by our DFT code.", "cubic_cell_side_angstrom": 11.124, "positions_angstrom": {"Hf": [[8.85, 7.8, 5.63], [4.77, 7.57, 5.76], [9.71, 0.3, 7.14], [2.96, 10.38, 4.33], [7.78, 3.34, 1.74], [5.1, 1.72, 7.11], [1.57, 8.36, 1.88], [5.83, 8.57, 2.44], [9.4, 7.11, 2.38], [6.56, 10.54, 5.29]], "La": [[6.8, 10.33, 9.46], [6.54, 5.08, 8.01], [0.76, 8.64, 7.31], [9.37, 2.62, 9.77], [10.45, 4.82, 7.07], [10.49, 10.05, 10.65], [3.7, 7.21, 9.85], [10.18, 10.74, 3.43], [1.47, 2.58, 5.29], [3.64, 5.46, 2.2], [1.81, 1.15, 8.81], [4.87, 2.82, 10.67]], "O": [[6.8, 10.33, 3.29], [10.75, 1.04, 5.45], [4.71, 5.18, 0.04], [5.78, 0.71, 11.04], [4.61, 9.59, 5.29], [9.59, 6.58, 0.3], [10.43, 3.75, 4.78], [0.01, 6.29, 3.07], [4.07, 9.87, 2.55], [7.41, 7.38, 1.84], [9.65, 9.47, 6.54], [7.39, 3.78, 5.34], [9.08, 10.69, 1.37], [0.26, 1.42, 10.69], [2.55, 7.25, 3.27], [5.47, 1.28, 5.1], [1.58, 5.86, 9.01], [6.39, 4.81, 2.29], [9.94, 5.01, 9.36], [0.62, 2.24, 2.51], [4.28, 5.28, 8.44], [6.1, 2.8, 8.39], [5.98, 10.89, 7.25], [7.3, 4.19, 11.01], [6.15, 2.05, 2.2], [0.61, 4.25, 0.73], [2.45, 10.58, 6.34], [4.96, 8.11, 7.68], [5.77, 5.88, 6.07], [2.97, 1.18, 3.97], [10.9, 6.96, 5.8], [1.63, 4.93, 6.29], [9.16, 4.72, 2.19], [1.28, 9.76, 3.51], [8.64, 6.61, 7.43], [8.34, 6.32, 4.28], [3.39, 2.73, 6.88], [8.23, 1.86, 0.46], [4.86, 7.47, 1.04], [10.77, 8.58, 1.53], [2.49, 8.99, 8.65], [6.9, 6.69, 9.76], [0.8, 2.97, 7.79], [5.33, 7.05, 3.79], [3.03, 0.98, 0.1], [4.67, 4.12, 4.13], [4.6, 9.53, 9.86], [2.21, 9.54, 0.45], [2.6, 3.23, 9.89], [3.48, 3.04, 1.74], [10.91, 7.77, 9.42], [6.98, 8.58, 5.65], [8.23, 0.47, 5.59], [8.66, 1.96, 3.14], [8.77, 0.49, 8.94], [1.91, 6.76, 0.57], [8.57, 8.99, 9.91], [9.37, 8.62, 3.81], [0.12, 10.76, 8.28], [6.28, 9.73, 0.84], [1.77, 4.54, 3.68], [4.07, 0.69, 8.49], [2.76, 7.5, 5.89], [9.23, 2.55, 7.21]], "Zr": [[8.85, 2.45, 5.12], [4.59, 2.35, 3.43], [4.09, 10.44, 0.44], [6.58, 5.32, 4.3], [2.57, 4.32, 8.1], [11.02, 4.18, 2.78], [1.64, 2.4, 0.77], [3.95, 9.87, 7.68], [1.44, 6.31, 4.74], [0.36, 5.95, 10.63], [7.24, 0.3, 1.53], [8.94, 7.11, 9.48], [6.5, 6.01, 0.5]]}}, "density": {"method": "The volume that VASP's r²SCAN+rVV10 gave after the learned potential's quench.", "known_error": "It was 4% from the measured density (root mean square) in 45 oxide glasses and dense films.", "g_per_cm3": 6.83}, "thermal_conductivity": {"method": "Calculated by the harmonic theory of Allen and Feldman, in r²SCAN+rVV10 without spin, by our plane-wave PAW DFT code. That relaxed the cell's atoms again at its volume, to 0.003 eV/Å, and found its force constants by perturbation theory, at 500 eV and Γ. They were interpolated to 4×4×4 wavevectors, with the long-ranged forces of the Born charges. A mode's diffusivity sums its couplings to the others by the heat flux, and we gave that sum's delta function a Gaussian's standard deviation of 1 meV, which is four spacings of the lower half of the modes. The modes have Bose–Einstein statistics, and the structure is frozen at every temperature. Anharmonicity, the long free paths of sound waves, any electrons' heat and a film's interfaces are left out.", "known_error": "It usually reads low, and it failed its check on films. For about 55 bulk oxide glasses at room temperature, it gave a median 0.8 of the measured value, and 0.65 to 1.1 for eight in ten. About a quarter of those were measured as diffusivities, which we multiplied by our own heat capacities. For 19 oxide and nitride films the median was 0.8 too, but that range was 0.5 to 1.6, and it predicted the changes between one laboratory's films no better than assuming none. In–Zn and In–Ga–Zn oxides read 0.45 to 0.75, and no oxide of Hf or Zr could be checked. Other temperatures are nearly unchecked, and the cold values can be much lower still, as Si₃N₄'s was at 100 K.", "at_300_k_w_per_m_k": 0.834, "along_x_y_and_z_at_300_k_w_per_m_k": [0.819, 0.872, 0.813], "by_temperature_w_per_m_k": {"100 K": 0.438, "150 K": 0.594, "200 K": 0.705, "250 K": 0.781, "300 K": 0.834, "400 K": 0.898, "500 K": 0.933, "600 K": 0.954}}, "dielectric_response": {"method": "Perturbation theory in r²SCAN+rVV10 by our DFT code, on a shifted 2×2×2 mesh, with the ions' part from the harmonic modes at Γ. One soft mode can dominate that part in a cell.", "known_error": "These weren't themselves checked against measurements. In 356 oxide cells both constants were a median 2% above those of a method in VASP, whose static constant erred by about 25% against measured oxides. That one was 1.6 to 1.8 times too high for five of nine films with much La or Zr, and only 0.4 to 0.6 of the four highest measured constants, those of Nb₂O₅, SrTa₂O₆, LaLuO₃ and a bismuth borate.", "electronic_dielectric_constant": 4.42, "static_dielectric_constant": 25.6, "mean_born_charges_e": {"Hf": 5.01, "La": 4.25, "O": -2.61, "Zr": 5.05}}, "run_times": ["r²SCAN+rVV10 relaxation, perturbation theory with a field and Allen–Feldman sums in our DFT code (99 atoms): 791 s on 16 vCPUs (AMD EPYC)."]}